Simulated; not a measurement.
{"formula": "BiCuPdTe3", "space_group": "P2_12_12_1", "property": "spin–orbit splittings at the band edges", "method": {"name": "r²SCAN with spin–orbit coupling", "program": "dft", "known_error": "In our tests on 11 semiconductors with no atom heavier than tellurium, r²SCAN's split-off energies were typically 5% under the measured ones (in Carrier and Wei, arXiv:cond-mat/0403409), while its gaps are usually too narrow, and its spin splittings have had only one test against measurement (Sakano et al., arXiv:1205.3005)."}, "notes": ["The bands, and so the gap, were made self-consistent with spin–orbit coupling, with no atom moved.", "Coordinates of k are in the reciprocal axes of the conventional cell.", "The remaining notes are on the crystal's structure and ground state.", "The ground state's band edges weren't searched for again with spin–orbit coupling, so its gap with that may be too wide. The ground state's two gaps alone don't show whether spin–orbit coupling has inverted the bands.", "r²SCAN+rVV10 puts Cu's and Ag's filled d levels too high, so such a compound's gap is typically 0.6 to 1.1 eV too narrow, and can close.", "With spin–orbit coupling a gap in r²SCAN+rVV10 is usually too narrow, unless the bands are inverted, so it needn't be nearer the real one than the gap without."], "caution": "Some of these results are doubtful; see the notes after them.", "structure": {"cell": {"a": 5.265, "b": 8.481, "c": 14.437}, "sites": [["Bi", "4a", 0.1273, 0.1084, 0.141], ["Cu", "4a", 0.0365, 0.0989, 0.4429], ["Pd", "4a", 0.0011, 0.6425, 0.752], ["Te", "4a", 0.2286, 0.1541, 0.9114], ["Te", "4a", 0.2373, 0.64, 0.9144], ["Te", "4a", 0.2442, 0.6066, 0.2005]], "relaxed_in": "r²SCAN+rVV10", "starting_structure": "a calculated one from the Open Quantum Materials Database"}, "values": {"r²SCAN_gap_without_the_coupling_eV": 0.4, "r²SCAN_gap_with_the_coupling_eV": 0.19, "valence_top_at": "near k = (0.46, 0, 0)", "conduction_bottom_at": "near k = (0, 0, 0.42)", "valence_spin_splitting_meV": 36, "conduction_spin_splitting_meV": 65, "conduction_spin_splitting_coefficient_α_eV_Å": 1.3}, "ground_state": {"method": "r²SCAN+rVV10", "program": "dft", "energy_above_hull_meV_per_atom": 41, "magnetic_order": "none"}, "notes_on_the_results": {"notes": ["In so narrow a gap the coupling may have inverted the bands, which this calculation doesn't check.", "r²SCAN's gap with the coupling, 0.19 eV, is well under HSE06's with spin–orbit coupling, 0.38, which can make the spin splittings many times too large.", "Without the coupling, neither edge is a threefold level that lies clear of the other bands, so no split-off energy is given.", "Spins at the valence edge: the band's two branches lie 36 meV apart. The edge lies 0.050 Å⁻¹ from the zone-boundary point k = (0.5, 0, 0), where time reversal makes them meet, and 37 meV higher than the band there. That is more than the splitting, so the edge has been moved by something else, and no linear coefficient describes it.", "Spins at the conduction edge: the band's two branches lie 65 meV apart. The edge lies 0.036 Å⁻¹ from the zone-boundary point k = (0, 0, 0.5), where time reversal makes them meet, and 24 meV lower than the band there. Near that point they part by 2αk, with a linear coefficient α of 1.30 eV Å along [0 0 1] and next to nothing across it. The spins keep mostly to one axis, along [0 0 1]. Their component along it makes up 100% of their squared length, with each direction of k weighted by its splitting squared. Rashba's pattern makes up 0% of the spins' squared length, with the same weights."]}, "run_times": {"this_property": ["r²SCAN single point (24 atoms, 16 k-points): 37 s on 4 vCPUs (Intel Xeon).", "r²SCAN single point (24 atoms, 60 k-points): 14 s on 16 vCPUs (AMD EPYC).", "r²SCAN single point with band energies, 5 runs (24 atoms, 40 k-points): from 22 s (bands at 24 k-points) to 1.9 min (bands at 73 k-points) on 16 vCPUs, summing to 5.6 min.", "r²SCAN+SOC single point with band energies (24 atoms, 30 k-points, with a search for the band edges over many further k-points): 7.5 min on 16 vCPUs (Intel Xeon).", "Together these used 3.6 vCPU-hours."]}}